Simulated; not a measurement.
{"formula": "LiNbO3", "space_group": "R3c", "property": "spontaneous polarisation and its reversal", "method": {"name": "r²SCAN, by the Berry phase along a path from a relaxed non-polar structure, at 0 K", "program": "The DFT code, with our own scripts for that structure, the path, the branch and the barrier", "known_error": "In our tests on 22 ferroelectric phases, the polarisation at 0 K was typically 28% from the one measured at finite temperature and usually too high, by half or more in all five with barriers under 5 meV per atom. At worst it was 6.6 times the measured one in SrBi₂Ta₂O₉ and 3.5 times in Sn₂P₂S₆, or 1.9 and 2.3 times other published values, which we took up only after seeing those misses. No measurement tests the barrier or the field."}, "notes": ["The polarisation is the change from the reference, a non-polar structure halfway to the reversed crystal, on the one branch that the Berry phase follows over 6 points of a path from there to the crystal, which are interpolated and not relaxed. It is the charge that this route carries, and one that moves other atoms, or turns whole molecules, can give another size or the opposite sign.", "The reference was relaxed with its symmetry held, and is given with its own axes, origin and order of sites.", "The shifts of the crystal's sites run from the reference to the crystal, and are measured from the mean of the O atoms.", "The reference is the top of the path. Another route could be easier.", "The ideal field comes from the path's steepest slope of the energy against the polarisation, with the whole crystal turning over at once. Real crystals switch at far lower fields, by moving the walls between domains, if they don't break down first.", "Of two possible references that were found, DFT was given only the one that a learned potential, PET-OMat, chose after relaxing each itself. No value here is the potential's.", "The remaining notes are on the crystal's structure and ground state.", "In a wide-gap oxide of Ti, V, Nb, Ta, Mo or W, the gap in r²SCAN is typically 0 to 15% below the measured edge of absorption, by our tests."], "values": {"spontaneous_polarisation_μC_per_cm2": 83.5, "switching_barrier_upper_bound_meV_per_atom": 32.5, "polar_well_depth_upper_bound_meV_per_atom": 32.5, "ideal_switching_field_upper_bound_MV_per_cm": 9.1, "its_components_along_the_axes_μC_per_cm2": {"c": 83.5}, "quanta_between_branches_μC_per_cm2": {"c": 210}, "shifts_along_the_polarisation_Å": {"Li": 0.73, "Nb": 0.28, "O": 0.0}, "reference_band_gap_eV": 2.97, "reference_energy_above_the_crystal_meV_per_atom": 32.5, "reference_structure": {"space_group": "R-3c", "cell": {"a": 5.185, "c": 13.689}, "sites": [["Li", "6a", 0, 0, 0.25], ["Nb", "6b", 0, 0, 0], ["O", "18e", 0.3785, 0, 0.25]]}}, "measured": ["The measured spontaneous polarisation is 70 μC/cm², along c, at room temperature, on crystals (quoted by Diaz-Moreno et al., Materials, 2014).", "Measured: spontaneous polarisation 70 μC/cm² (lithium niobate type, approximate).", "Measured: spontaneous polarisation 71 μC/cm² (lithium niobate type, 296 K).", "Measured: spontaneous polarisation 70 μC/cm² (single crystal, 298 K)."], "structure": {"cell": {"a": 5.138, "c": 13.885}, "sites": [["Li", "6a", 0, 0, 0], ["Nb", "6a", 0, 0, 0.218], ["O", "18b", 0.0448, 0.3436, 0.281]], "relaxed_in": "r²SCAN", "starting_structure": "a measured one from the Crystallography Open Database"}, "ground_state": {"method": "r²SCAN", "program": "dft", "energy_above_hull_meV_per_atom": 0, "magnetic_order": "none"}, "notes_on_the_results": {"notes": ["The path has a gap at every point that was calculated."]}, "run_times": {"this_property": ["The learned potential PET-OMat, screening of polarisation-switching paths (10 atoms, 2 paths): 12 s on 4 vCPUs (AMD EPYC).", "r²SCAN relaxation (10 atoms, 108 k-points, 6 steps): 18 s on 4 vCPUs (AMD EPYC).", "r²SCAN single point (10 atoms, 7×7×7 k-mesh): 3 s on 4 vCPUs (AMD EPYC).", "r²SCAN single point with band energies, 3 runs (10 atoms, 108 k-points): from 2 s (bands at 15 k-points) to 4 s (bands at 67 k-points) on 4 vCPUs (AMD EPYC), summing to 9 s.", "r²SCAN single point with Berry-phase polarisation, 6 runs (10 atoms, 5×5×5 k-mesh): 5 to 11 s each on 4 vCPUs (AMD EPYC), summing to 51 s.", "Together these used 6.2 vCPU-minutes."]}}